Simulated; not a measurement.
{"formula": "Al2Mo3O12", "space_group": "Pbcn", "property": "vacancy", "of": {"defect": "O vacancy", "site": ["O", "8d", 0.0965, 0.4102, 0.1667], "charge": 0}, "method": {"name": "r²SCAN supercell, relaxed in a fixed cell", "program": "dft", "known_error": "In 25 pure metals the vacancy's energy was 0.3 eV from the measured one on average and up to 1.1 eV off, and O's in twelve oxides 0.8 eV and up to 1.9; no alloy or metallic compound was checked, and of magnetic compounds only two oxides, whose O vacancies were 0.3 and 0.9 eV too high."}, "notes": ["It is in a supercell of 136 atoms that repeats every 12.9 Å.", "In the compound the chemical potential of O is at most its element's, and wherever it is lower, the vacancy costs less by as much.", "Only the neutral defect was calculated, though in a crystal with a gap a charged one may cost less.", "An element's sites are numbered in the order in which the structure lists them.", "The remaining notes are on the crystal's structure and ground state.", "In a wide-gap oxide of Ti, V, Nb, Ta, Mo or W, the gap in r²SCAN is typically 0 to 15% below the measured edge of absorption, by our tests."], "values": {"formation_energy_with_its_atom_put_in_its_element_eV": 5.22, "the_same_with_no_atom_moved_eV": 5.67, "element_as": "O₂ molecules", "change_of_net_moment_muB": 0.0}, "structure": {"cell": {"a": 12.541, "b": 9.048, "c": 9.13}, "sites": [["Al", "8d", 0.1195, 0.2502, 0.0356], ["Mo", "4c", 0, 0.5242, 0.25], ["Mo", "8d", 0.1452, 0.1019, 0.3799], ["O", "8d", 0.0208, 0.1796, 0.4239], ["O", "8d", 0.0628, 0.3652, 0.8825], ["O", "8d", 0.0965, 0.4102, 0.1667], ["O", "8d", 0.1401, 0.0906, 0.9069], ["O", "8d", 0.1722, 0.1365, 0.1935], ["O", "8d", 0.2439, 0.1802, 0.4929]], "relaxed_in": "r²SCAN", "starting_structure": "a calculated one from the Materials Project"}, "ground_state": {"method": "r²SCAN", "program": "dft", "energy_above_hull_meV_per_atom": 0, "magnetic_order": "none"}, "notes_on_the_results": {"notes": ["Of the sites that DFT relaxed, the cheapest is O3.", "Relaxing moves the nearest atoms: 1 Mo by 0.17 Å outwards; 1 Al by 0.10 Å outwards.", "The crystal's gap in r²SCAN is 4.22 eV, and the vacancy leaves 2.0 electrons in it, about 2.9 eV above the valence band.", "A learned potential (PET-OMat) gave DFT its first guesses, and found no other low minimum by pushing the atoms around this vacancy. Also relaxed: O1, 0.02 eV higher (its largest move is O's 0.36 Å and its highest filled level lies about 2.9 eV above the valence band); O2, 0.04 eV higher (its largest move is O's 0.32 Å and its highest filled level lies about 2.9 eV above the valence band); O4, 0.06 eV higher (its largest move is O's 0.30 Å and its highest filled level lies about 2.8 eV above the valence band); O5, 0.11 eV higher; O6, 0.13 eV higher."]}, "run_times": {"this_property": ["The learned potential PET-OMat, relaxations of a supercell with a vacancy (135 atoms, 6 defect positions): 10 min on 16 vCPUs (AMD EPYC).", "r²SCAN relaxation in a fixed cell, 9 runs (4 k-points): from 69 s (135 atoms, 6 steps) to 2.2 min (135 atoms, 10 steps) on 16 vCPUs (AMD EPYC), summing to 14 min.", "r²SCAN single point, 30 runs: from 28 s (68 atoms, 32 k-points) to 2.9 min (135 atoms, 16 k-points) on 16 vCPUs (AMD EPYC), summing to 48 min.", "r²SCAN single point (68 atoms, 8 k-points): 47 s on 4 vCPUs (AMD EPYC).", "Together these used 20 vCPU-hours.", "Its runs, timed or not, include those on the perfect crystal, but not any shared ones behind its element's energy."]}}